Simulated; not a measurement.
{"formula": "MnTe2O5", "space_group": "Pbcn", "property": "orbital make-up of the electronic states", "method": {"name": "r²SCAN+U (U = 1.7 eV on Mn), with Löwdin's projections of the states", "program": "our DFT code", "known_error": "In our tests on eleven compounds of Cr to Ni, VASP's U, which acts on other orbitals than our DFT code's, gave the d states 1 to 9 points more of the valence edge, in one made the lowest empty state another band's, and moved the d states' centre up by up to 0.4 eV and the anion's p down by up to 0.6 in the five where those were compared, while another choice of orbitals often changes a share by 10 to 60% of itself."}, "notes": ["Our DFT code projects the states on free atoms' orbitals, made orthogonal by Löwdin's method, and our own script averages over energy, so counts and shares are approximate.", "A shell's centre is the mean energy of the middle 80% of its filled states, over all its element's atoms, and its marks are the means around their 10% and 90% points. Its count includes its share of the bonds, so a formally empty shell has one too.", "What a shell has below the lowest energy that is counted, as in the 2s bands of N, O and F, is left out, so its count can be short.", "Energies are from the valence-band top, and states are counted down to −12 eV, or −17 for Te 5s. A shell may have gaps between its marks, so its centre is a mean and needn't be a level. Weight in a distant band can pull a mark far out, and the centre too.", "The U lowers the filled states of the shell that it acts on and raises the empty ones, so these figures depend on its size.", "The shares of the highest filled and the lowest empty state are means over any states that are degenerate with them. Those within 0.3 eV can differ, since a flatter band nearby can outweigh that state.", "The rest of the states lies in shells that aren't named, such as most elements' outer s, or in no orbital, as between the atoms. Most metals' empty p shells aren't projected on, so their neighbours' counts and shares take in part of that weight.", "These states are calculated without spin–orbit coupling, which would split Te 5p.", "The remaining notes are on the crystal's structure and ground state.", "A real form can lie above another if it is made at high pressure or temperature. DFT can also misrank two forms, as r²SCAN puts rutile above anatase, and hcp Co above bcc.", "In our tests on oxides of divalent Mn or Ni, the gap in r²SCAN with a U was mostly too narrow, by up to 1.8 eV.", "r²SCAN+U can choose the wrong magnetic order, or give one to a crystal that really has none."], "values": {"filled_shells": {"Mn 3d": {"electrons_per_atom": 5.1, "centre_eV": -2.37, "lower_mark_eV": -4.9, "upper_mark_eV": -0.5}, "Te 5s": {"electrons_per_atom": 1.4, "centre_eV": -9.19, "lower_mark_eV": -11.7, "upper_mark_eV": -2.1}, "Te 5p": {"electrons_per_atom": 1.9, "centre_eV": -5.39, "lower_mark_eV": -7.6, "upper_mark_eV": -2.1}, "O 2p": {"electrons_per_atom": 5.1, "centre_eV": -3.94, "lower_mark_eV": -7.3, "upper_mark_eV": -1.9}}, "shares_within_0.3_eV_of_the_valence_band_top_percent": {"Mn 3d": 50, "O 2p": 42, "Te 5p": 4, "Te 5s": 1, "the rest": 3}, "shares_within_0.3_eV_of_the_conduction_band_bottom_percent": {"Te 5p": 62, "O 2p": 18, "Mn 3d": 2, "the rest": 17}, "shares_of_the_highest_filled_state_percent": {"Mn 3d": 49, "O 2p": 45, "Te 5p": 2, "Te 5s": 1, "the rest": 2}, "shares_of_the_lowest_empty_state_percent": {"Te 5p": 64, "O 2p": 17, "Mn 3d": 3, "the rest": 16}}, "structure": {"cell": {"a": 7.362, "b": 10.95, "c": 6.164}, "sites": [["Mn", "4c", 0, 0.0572, 0.25], ["Te", "8d", 0.1316, 0.3445, 0.0163], ["O", "4c", 0, 0.4347, 0.25], ["O", "8d", 0.1554, 0.0656, 0.5488], ["O", "8d", 0.1935, 0.2101, 0.1876]], "relaxed_in": "r²SCAN+U (U = 1.7 eV on Mn)", "starting_structure": "a measured one from the Crystallography Open Database"}, "ground_state": {"method": "r²SCAN+U", "program": "our DFT code", "energy_above_hull_meV_per_atom": 13, "magnetic_order": "antiferromagnetic"}, "notes_on_the_results": {"notes": ["The remaining notes are on the crystal's structure and ground state.", "Another structure of this formula, a measured one (COD 9009835) in space group P4_2/nbc, lies 10 meV per atom below the crystal."]}, "run_times": {"this_property": ["Our DFT code, r²SCAN+U single point with density of states (32 atoms, 48 k-points, 360-point k-mesh for the density of states, spin-polarised): 2.8 min on 16 vCPUs (AMD EPYC)."]}}